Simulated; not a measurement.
{"property": "core-level binding energies and their shifts (XPS)", "surface": "hydroxylated monoclinic HfO₂(-111), with 2.3 terminal OH and 2.3 bridging OH per nm²", "species": "SiMe3F (fluorotrimethylsilane), adsorbed whole. Its F is bonded to 1 Hf of the surface.", "structure_from": "r²SCAN+rVV10 in our DFT code relaxed it, after a search with a learned potential. It's the lowest structure found in which the adsorbate stays whole, but the search also met a lower product of a reaction. In that functional it lies at -1.05 eV from the clean slab and the free adsorbate.", "series": ["Core levels after adsorption of trimethylsilyl compounds, Me3SiX, on hydroxylated monoclinic HfO₂(-111), with 2.3 terminal OH and 2.3 bridging OH per nm², changing the group X", "Core levels after adsorption of SiMe3F on hydroxylated crystalline oxides, changing the oxide", "Core levels after adsorption of SiMe3F on the metals, nitrides and oxides that meet in selective deposition, changing the surface", "Core levels after adsorption of SiMe3F on monoclinic HfO₂(-111), changing how the surface is ended"], "slab": "The slab was cut from the bulk crystal, with 3 trilayers, of which the lowest is held. Water was split on it, at places that were sought with the learned potential PET-MAD and ranked in r²SCAN+rVV10. Its back has the same ending, which is held too. Here its cell has 21 H, 78 O, 36 Hf, Si, 3 C and F in all, on 1.31 nm², which makes 0.76 of the added species per nm². A terminal OH can lean over to bridge two Hf at almost no change of energy, so an adsorbate can move it. On the like face of ZrO₂ every OH is bridging.", "definition": "A binding energy is the energy that takes one electron out of that atom's core shell, with the other electrons relaxed and the nuclei held, as in the main line of an X-ray photoelectron spectrum (XPS). It counts from the clean face's vacuum level, with the substrate's own lines held where they are on the clean face, as spectra are aligned in practice. A measured spectrum counts from the sample's Fermi level, and so lies several eV lower, so it's the distances between the lines here, the substrate's included, that compare with one. A shift is this line less the other, so that a positive one is a higher binding energy. Its initial-state part is the change in the depth of the shell's Kohn–Sham level without a hole, and its final-state part is the rest, which is negative where the hole is better screened. Satellites, multiplets and vibrations are left out.", "method": "Plane-wave PAW DFT in VASP 6.6.1, in r²SCAN, HSE06 and PBEsol, all on that one structure, with a cutoff of 450 eV, real-space projectors, Gaussian smearing of 0.05 eV, the Γ point, and the Coulomb kernel cut off across the vacuum. The PAW files are H, O, Hf_sv_GW, Si_GW, C and F. Each energy is the difference of two self-consistent total energies, with and without the hole (ΔSCF). The hole is spherical and has no spin, and the rest of the core is frozen. The runs have no spin. The electron leaves the slab. Our own classical correction turns the thin slab, with a hole in every cell, into a thick solid with one hole. It treats the hole as a charge in a layered dielectric (after Komsa and Pasquarello, Phys. Rev. Lett. 110, 095505, 2013), whose permittivity is the slab's own answer to a field in r²SCAN. With a hole the bands' fillings are held, with few or no empty bands, so VASP's warnings of too few bands and of their order are expected. The energy is minimised until a step gains under 3 meV, or for at most 16 steps (twice, if those still gain over 30), in PBEsol from the ground state's orbitals, and then in each other functional from the last one's. That aims at the state which grows out of the ground state, though where the hole pulls an empty level down, electrons can drift into it. Charges are Bader's, from critic2, and count the hole's own. They're only a rough guide to a shift, since a hole makes its atom's basin swell, and the border between two atoms of one element moves easily. So a species' gain of Bader electrons overstates what the hole draws from the slab, most of all where its atom is bonded to the surface. A bond here is a distance within about 0.4 Å of the sum of two covalent radii.", "scale": "The calculation gives only differences, so each functional is made to match one measured line of each element, which no shift depends on: Si 2p3/2 at 107.1 eV in SiH4 gas (our estimate from the 107.3 eV that Ozaki et al., 2016 give for Si 2p, which we take for the doublet's centre); F 1s at 694.31 eV in HF gas (as given by Beach, 1985); C 1s at 290.84 eV in CH4 gas (as given by Wang and Chong, 2025); Hf 4f7/2 at 14.2 eV from the Fermi level in hafnium (as given by the X-Ray Data Booklet), with HSE06 made to match r²SCAN on HfCl4 gas instead; O 1s at 539.9 eV in H2O gas (as given by Ozaki et al., 2016). ", "known_errors": "Our lab check was on OH, water and small molecules on oxides, half of them on TiO₂. r²SCAN missed 14 measured shifts between two lines of one element in one sample by 0.30 eV on average, or 11% of their mean size (HSE06 by 0.31 eV and PBEsol by 0.29 eV), and by 1.1 at most, and had the right sign in 14 of the 14 of 0.2 eV or more. It missed 4 distances between lines of unlike elements by 0.34 eV on average, or 0.16% (HSE06 by 0.26 eV and PBEsol by 0.53 eV), and by 0.5 at most. That met our own marks. It had no case like this one, with such a species on this sort of substrate, so these values' errors may be larger. A transition metal's own line in a compound is less sure: r²SCAN missed 6 measured shifts of Ti, Cr, Fe and Co between gases by 0.45 eV on average, or 18% (HSE06 by 0.30 eV). The scale of Hf is set in a metallic crystal, and carries over to other materials less well. On such scales r²SCAN's binding energies of gases were off from measurements by -0.1 to +0.1 eV for Sn, -1.2 to -0.3 eV for Ti, -1.1 to -0.3 eV for Cr, +0.3 to +0.4 eV for Fe and +0.2 to +0.9 eV for Co (at most 0.3%), and no other element was tested. A distance between such a line and another element's has that error too, and shifts between like compounds should be surer. On the molecules by which we chose the PAW files, r²SCAN's shifts differed on average from those of all-electron PySCF, whose whole core relaxes, by 0.18 eV for Si (7%; 6 molecules; 0.11 eV in the final-state part alone), 0.03 eV for F (3%; 8 molecules; 0.01 eV in the final-state part alone), 0.05 eV for C (1%; 10 molecules; 0.03 eV in the final-state part alone), 0.04 eV for Hf (2%; 3 molecules; 0.25 eV in the final-state part alone) and 0.03 eV for O (2%; 8 molecules; 0.05 eV in the final-state part alone). In tests on a few insulators and semiconductors, a line moved by 0.03 eV on average and 0.16 at most with the holes twice as far apart, at the same coverage (21 holes, in PBEsol); by 0.03 eV on average and 0.10 at most with a thicker slab (9 holes, in PBEsol); by 0.01 eV on average and 0.08 at most with a finer k-mesh (15 holes, in PBEsol); by 0.03 eV on average and 0.13 at most with a cutoff of 600 eV and exact projectors (9 holes, in r²SCAN). Between our thin slabs of one compound, the distance of the substrate's own lines from each other varies by up to about 0.4 eV (0.7 in SrTiO₃). No shift of a surface species from a free molecule was checked against measurements, and such a one also has the error of the face's vacuum level. The lines are for this coverage, and include the field of the species in the other cells. In three PBEsol tests outside metals, a quarter of the coverage moved a line by 0.14 to 0.37 eV, or 14 to 27% of the species' change to the vacuum level. A line also depends on its structure: bonds 0.02 Å shorter moved one molecule's Hf 4f by 0.22 eV.", "substrate": {"about": "Its own lines are of a hole on one atom near the clean slab's middle, which is only 5 Å under its outermost atoms, moved by their initial-state shifts to the mean of that element's atoms there.", "binding_energy_eV": {"Hf 4f7/2": {"r²SCAN": 21.33, "HSE06": 21.31, "PBEsol": 20.97}, "O 1s": {"r²SCAN": 535.2, "HSE06": 535.2, "PBEsol": 535.35}}, "standard_deviation_of_those_atoms'_levels_in_r²SCAN_eV": {"Hf": 0.05, "O": 0.21}, "electronic_permittivity_in_the_slab's_middle_in_r²SCAN": 4.5, "change_of_the_vacuum_level_from_the_clean_face's_in_r²SCAN_eV": -0.66}, "lines": [{"line": "Si 2p3/2", "atom": "Si1", "which_is": "Si in SiMe3F, bonded to F and 3 C", "atoms_like_it_with_itself": 1, "bond_lengths_ang": {"F": [1.67], "C": [1.84, 1.85, 1.86]}, "height_over_the_clean_face's_outermost_heavy_atom_ang": 1.9, "binding_energy_eV": {"r²SCAN": 107.1, "HSE06": 107.15, "PBEsol": 106.99}, "shifts": [{"from": "free SiMe3F's Si bonded to F and 3 C", "eV": {"r²SCAN": 0.04, "HSE06": 0.06, "PBEsol": -0.03}, "initial-state_part_in_r²SCAN_eV": 1.1, "final-state_part_in_r²SCAN_eV": -1.06}], "in_r²SCAN": {"bader_charge_without_and_with_the_hole_e": [2.89, 2.13], "species'_gain_of_bader_electrons_with_the_hole": 0.09, "correction_for_the_hole's_images_already_included_eV": 2.92}}, {"line": "F 1s", "atom": "F2", "which_is": "F in SiMe3F, bonded to Si, and to Hf of the surface", "atoms_like_it_with_itself": 1, "bond_lengths_ang": {"Si": [1.67], "surface Hf": [2.27]}, "height_over_the_clean_face's_outermost_heavy_atom_ang": 0.6, "binding_energy_eV": {"r²SCAN": 692.24, "HSE06": 692.16, "PBEsol": 692.1}, "shifts": [{"from": "free SiMe3F's F bonded to Si", "eV": {"r²SCAN": 0.37, "HSE06": 0.38, "PBEsol": 0.26}, "initial-state_part_in_r²SCAN_eV": 1.94, "final-state_part_in_r²SCAN_eV": -1.57}], "in_r²SCAN": {"bader_charge_without_and_with_the_hole_e": [-0.86, -0.07], "species'_gain_of_bader_electrons_with_the_hole": 0.1, "correction_for_the_hole's_images_already_included_eV": 2.72}}, {"line": "C 1s", "atom": "C3", "which_is": "C in SiMe3F, bonded to 3 H and Si", "atoms_like_it_with_itself": 3, "bond_lengths_ang": {"H": [1.09, 1.09, 1.09], "Si": [1.85]}, "height_over_the_clean_face's_outermost_heavy_atom_ang": 3.3, "binding_energy_eV": {"r²SCAN": 290.04, "HSE06": 290.08, "PBEsol": 290.04}, "shifts": [{"from": "free SiMe3F's C bonded to 3 H and Si", "eV": {"r²SCAN": -0.09, "HSE06": -0.08, "PBEsol": -0.15}, "initial-state_part_in_r²SCAN_eV": 0.73, "final-state_part_in_r²SCAN_eV": -0.82}], "in_r²SCAN": {"bader_charge_without_and_with_the_hole_e": [-0.81, -1.41], "species'_gain_of_bader_electrons_with_the_hole": 0.06, "range_of_the_like_atoms'_initial-state_shifts_from_this_one_eV": [-0.19, 0.01], "correction_for_the_hole's_images_already_included_eV": 3.09}}, {"line": "Hf 4f7/2", "atom": "Hf4", "which_is": "surface Hf bonded to 6 O, and to F of the species", "atoms_like_it_with_itself": 1, "bond_lengths_ang": {"O": [2.03, 2.06, 2.14, 2.16, 2.17, 2.25], "species F": [2.27]}, "height_over_the_clean_face's_outermost_heavy_atom_ang": -1.6, "binding_energy_eV": {"r²SCAN": 21.69, "HSE06": 21.7, "PBEsol": 21.31}, "shifts": [{"from": "the substrate's own line", "eV": {"r²SCAN": 0.36, "HSE06": 0.39, "PBEsol": 0.34}, "initial-state_part_in_r²SCAN_eV": 0.23, "final-state_part_in_r²SCAN_eV": 0.13}], "in_r²SCAN": {"bader_charge_without_and_with_the_hole_e": [2.69, 2.84], "correction_for_the_hole's_images_already_included_eV": 2.35}}], "agreement_of_the_functionals": {"shifts_whose_sign_they_agree_on": 2, "shifts_whose_sign_they_disagree_on": 0, "other_shifts_within_0.1_eV_of_zero_in_one_or_more": 2, "their_mean_span": "0.08 eV, or 38% of the shifts' mean size"}, "clean_face's_top_atoms'_binding_energies_in_r²SCAN_eV": ["Hf bonded to 7 O, 1.9 Å deep: 21.28", "Hf bonded to 7 O, 2.2 Å deep: 21.59", "Hf bonded to 6 O, 1.9 Å deep: 21.52"], "structure": {"about": "In Å, with z along the outward normal. The atoms with lines are numbered, and the rest of the species and the slab's nearest atoms follow.", "cell_ang": [[11.87, 0.0, 0.0], [-4.945, 11.033, 0.0], [0.0, 0.0, 25.0]], "atoms": ["Si1 0.00 0.00 0.00", "F2 0.21 -1.05 -1.28", "C3 0.88 -0.88 1.38", "Hf4 0.68 -1.14 -3.50", "C -1.83 0.10 0.22", "H -2.31 0.55 -0.65", "H -2.08 0.70 1.09", "H -2.26 -0.90 0.35", "H 0.46 -1.87 1.54", "H 1.94 -0.99 1.14", "H 0.80 -0.32 2.31", "C 0.83 1.61 -0.41", "H 1.77 1.42 -0.96", "H 1.10 2.14 0.50", "H 0.17 2.25 -0.99", "O 1.67 -2.06 -5.02", "O 1.94 0.46 -3.81", "O -1.10 -1.09 -4.68", "O 2.45 -1.93 -2.54", "O -0.25 -3.08 -3.25", "O -0.42 0.78 -3.09", "H -1.16 4.09 -1.36", "O 3.69 0.42 -1.86", "O -3.23 1.78 -2.52", "H -2.72 2.55 -2.14", "H 2.95 -1.19 -2.11", "Hf 0.84 2.29 -3.81", "O -1.96 4.09 -1.89", "H 4.52 0.37 -1.38", "H -1.76 -3.30 -1.39", "O 0.40 4.32 -3.21", "O 2.86 2.84 -3.61", "O -2.58 -3.24 -1.88", "Hf 3.42 -2.93 -4.12", "Hf -2.32 -2.69 -3.82", "O -3.41 -0.84 -3.62", "Hf -2.19 0.75 -4.13", "O 0.57 -0.52 -7.01"]}, "run_times": ["the ground state of a slab in VASP, in PBEsol and then r²SCAN and then HSE06, with its answer to a field (140 atoms): 3,431 s on 16 vCPUs (AMD EPYC).", "a core hole of a slab in VASP, in PBEsol and then r²SCAN and then HSE06, 4 runs (140 atoms): 1,676 to 2,454 s each on 16 vCPUs (AMD EPYC, Intel Xeon)."]}